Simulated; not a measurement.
{"material": "amorphous SiO₂/largely crystalline HfO₂ with an oxide layer of 75% V and 25% Dy", "family": "dipole layers between amorphous silica and largely crystalline hafnia", "design": {"dopant": "V", "codopant": "Dy", "share": 25}, "added_cations_1e14_per_cm2": {"Dy": 1.81, "V": 5.44}, "method": "Learned potentials made this structure. NEP89 quenched the two films, and PET-MAD relaxed them, and then, with every mass set to 25 u, melted the middle of the stack at 5000 K, held it at 3200 K for 4.5 ps, cooled it to 1400 K in 9 ps and then to 100 K, and relaxed it. r²SCAN in our DFT code at 500 eV (PAW, Γ point, dipole correction) then relaxed it for up to 12 steps, towards 0.12 eV/Å. Atoms tagged 0 stayed where the potentials put them, and those tagged 2 moved as one body. The undoped stacks' and crystalline oxides' values were calculated beforehand in our DFT code, with the same PAW files. A threshold shift is the vacuum step of a blank, which is the same stack with a layer of HfO₂, less this stack's. The learned potential is poor for open 4f shells, so it melted Y in place of Dy, and only the DFT relaxation tells the two apart. There Dy is trivalent, with its 4f electrons held in the core, so their levels are left out of the gap.", "check_against_measurements": "This method missed its check: for six elements, differences between mean shifts were 0.32 V off, where 0.25 was allowed and predicting no change gives 0.44. That supports a large change's direction, and not its size. The other quantities are unchecked. Measured with Dy alone, in other stacks: about −0.25 V from a 1 nm cap, of which an unknown share reached the interface (Van Elshocht et al., Journal of Vacuum Science and Technology B 27, 209, 2009). No measured shift was compared for V.", "limits": "There is no silicon channel, gate metal or fixed charge, and the layer was put at the interface by hand. The potentials have no explicit long-range electrostatics. PET-MAD's energies favour large dipoles more than r²SCAN's do, so it probably exaggerates differences between layers. The slab's free faces can set its gap. The melt's height is fixed by an assumed volume for each oxide, which the added thickness mostly repeats.", "note": "This is one small glass. Its step scatters from glass to glass by 0.6 to 1.2 V, depending on the layer, so only the mean of many is a prediction. A state's shares are as our DFT code divides it among the atoms, and another division would give other shares.", "caution": "Some of these results are doubtful; see the notes after them.", "zero_of_the_shifts": "The blank only adds HfO₂ to HfO₂, which should shift nothing, yet its vacuum step lies 0.26 ± 0.05 V from that of the stack with no layer, for an unknown cause. So the zero of these shifts is unsure by about that much, and those from the blank were mostly more negative than the measured ones. This layer's mean shift is negative from the blank and positive from the stack with no layer, so the calculation doesn't show which way it moves a threshold.", "threshold_shift_of_all_cells_V": {"mean": -0.246, "standard_error": 0.07, "cells": 124, "mean_from_the_stack_with_no_layer": 0.017}, "r2SCAN": {"vacuum_step_hafnia_less_silica_eV": -1.606, "slab_gap_eV": 1.689, "highest_filled_state_shares": {"Si": 0.0, "O": 0.94, "Hf": 0.06, "V": 0.0, "Dy": 0.0}, "lowest_empty_state_shares": {"Si": 0.01, "O": 0.24, "Hf": 0.01, "V": 0.75, "Dy": 0.0}, "threshold_shift_V": 0.21, "largest_force_left_eV_per_angstrom": 0.107, "dopants": {"Dy": {"effective_coordination_number": 4.68, "oxygen_bond_angstrom": 2.235, "share_of_its_oxygens_on_Si": 0.55, "share_of_its_oxygens_on_Hf": 0.27}, "V": {"effective_coordination_number": 4.32, "oxygen_bond_angstrom": 1.741, "share_of_its_oxygens_on_Si": 0.26, "share_of_its_oxygens_on_Hf": 0.48}}, "Si_O_Si_bridges": 40, "oxygens_on_one_Si": 16, "O_O_bonds": 0}, "structure_from_the_learned_potentials": {"cell_angstrom": [10.5, 10.5, 30.0], "elements": "Si O O Si O O O O O O O O O O Si O O O O Si O Si O Si O O O Si O O Si O Si Si O O O O O Si O O Si Si Si Si Si O O O O O O Si Si O O O Si Si Si Si O O O O O O Si Si O O O O Hf O O Hf Hf O O Hf O O O O O Hf Hf O O Hf Hf O O Hf O O O O O Hf O O O Hf Hf Hf O O Hf O O O Hf O O O O O O O O Hf O Hf Hf Hf Hf O O O O O O O O Hf Hf Hf Hf O O O V O Dy O V O O O O O V O V O V O O O O V Dy O O O O O", "tags": "10011111001101001000000010101101100110010001010000011001001111001111100122122122222111111222112121112121222112121222112211221121211122121222111111111111111111111111111111", "positions_angstrom": [[5.801, 5.67, 9.903], [6.033, 1.217, 6.395], [3.886, 8.082, 8.711], [10.194, 5.393, 16.034], [0.856, 1.881, 11.773], [1.976, 5.861, 11.466], [7.88, 9.488, 10.234], [8.99, 3.456, 9.535], [4.447, 2.524, 8.121], [1.002, 2.716, 5.358], [5.882, 5.891, 17.699], [7.841, 2.477, 11.578], [8.086, 0.843, 8.081], [1.398, 7.776, 9.798], [3.244, 1.565, 8.651], [6.092, 9.52, 7.927], [1.126, 1.803, 18.804], [9.304, 9.105, 8.13], [6.905, 5.936, 6.123], [1.547, 9.244, 5.962], [5.449, 5.414, 8.374], [9.769, 4.477, 8.591], [0.288, 3.91, 7.49], [2.596, 6.413, 6.085], [0.993, 4.918, 19.088], [10.462, 9.365, 5.683], [10.027, 0.39, 10.017], [6.982, 0.121, 7.097], [10.352, 6.684, 17.065], [4.458, 5.619, 10.808], [2.14, 1.703, 5.973], [10.364, 7.174, 11.806], [6.724, 8.494, 10.844], [4.805, 9.402, 8.898], [7.857, 9.764, 6.029], [8.654, 5.011, 11.792], [3.805, 5.658, 13.373], [8.753, 5.523, 7.9], [1.642, 5.239, 5.487], [2.431, 2.199, 11.611], [5.622, 3.816, 6.222], [9.032, 7.354, 6.066], [8.516, 5.862, 6.336], [8.419, 1.899, 12.952], [4.952, 2.414, 6.571], [10.482, 0.512, 11.57], [9.152, 8.893, 6.494], [4.192, 6.049, 6.065], [2.104, 0.169, 5.421], [2.278, 7.878, 5.38], [9.487, 4.816, 5.476], [2.801, 1.93, 10.102], [0.924, 9.79, 12.119], [5.515, 5.344, 6.738], [2.284, 7.912, 8.462], [5.347, 9.331, 10.437], [2.138, 6.531, 7.64], [2.01, 1.713, 7.609], [8.8, 10.253, 9.152], [3.367, 5.202, 11.901], [0.801, 6.495, 10.6], [8.072, 3.89, 10.833], [3.814, 0.082, 8.489], [1.738, 9.137, 7.565], [0.134, 5.428, 9.632], [2.996, 3.624, 12.032], [6.595, 7.074, 10.008], [3.262, 1.129, 12.526], [5.401, 4.575, 16.909], [0.465, 4.179, 5.9], [3.65, 2.209, 5.623], [7.067, 8.073, 12.343], [7.258, 10.11, 24.576], [2.01, 3.099, 24.593], [7.679, 8.406, 20.473], [2.01, 10.104, 24.581], [4.453, 6.596, 24.642], [2.209, 8.458, 20.498], [5.882, 3.099, 23.101], [9.697, 3.103, 24.639], [7.257, 3.106, 24.569], [0.637, 10.104, 23.109], [9.699, 6.606, 24.633], [10.161, 3.972, 16.886], [8.906, 1.655, 18.569], [8.749, 10.066, 20.626], [6.06, 3.192, 20.722], [2.889, 6.05, 15.048], [7.648, 4.845, 20.574], [2.01, 6.606, 24.592], [4.453, 3.094, 24.637], [0.639, 3.105, 23.118], [4.875, 6.738, 19.272], [0.906, 8.226, 18.928], [10.022, 4.854, 22.824], [10.218, 8.65, 17.396], [2.046, 8.352, 22.629], [1.003, 10.159, 21.005], [6.149, 10.187, 20.992], [3.662, 8.325, 18.963], [7.294, 8.353, 22.624], [10.134, 6.494, 19.407], [10.02, 8.355, 22.818], [0.883, 6.625, 21.014], [2.049, 4.856, 22.636], [8.552, 8.354, 24.206], [3.302, 1.346, 24.214], [7.71, 1.162, 20.51], [3.947, 4.783, 19.248], [7.296, 4.862, 22.62], [2.338, 4.939, 20.589], [4.453, 10.096, 24.64], [8.875, 4.908, 19.006], [9.699, 10.104, 24.632], [8.549, 1.354, 24.203], [7.293, 1.355, 22.618], [6.348, 3.888, 15.716], [8.699, 6.599, 20.895], [10.021, 1.357, 22.819], [4.766, 1.347, 22.818], [0.832, 3.118, 20.991], [6.144, 6.34, 20.817], [4.771, 4.85, 22.826], [3.302, 8.346, 24.215], [8.661, 3.021, 20.682], [4.88, 10.013, 19.254], [8.549, 4.854, 24.206], [2.14, 1.327, 20.472], [5.883, 10.1, 23.107], [6.685, 0.641, 18.758], [9.007, 5.694, 15.021], [3.377, 6.681, 20.767], [2.046, 1.359, 22.63], [4.769, 8.348, 22.824], [6.156, 0.928, 16.392], [7.259, 6.605, 24.585], [1.946, 1.792, 14.869], [0.64, 6.605, 23.115], [5.888, 6.6, 23.112], [3.305, 4.847, 24.22], [10.26, 3.226, 19.205], [6.163, 8.384, 19.14], [1.126, 5.226, 15.219], [8.866, 8.044, 18.79], [2.994, 9.335, 16.269], [3.98, 4.868, 16.2], [10.388, 2.357, 15.547], [8.778, 10.046, 16.888], [6.407, 2.166, 15.307], [9.408, 2.815, 13.801], [7.077, 1.543, 13.834], [3.428, 10.137, 20.638], [9.873, 8.355, 14.094], [1.296, 9.602, 16.468], [0.621, 8.304, 13.035], [4.647, 2.155, 14.723], [3.347, 1.174, 14.248], [1.938, 7.672, 13.823], [4.669, 3.12, 19.601], [4.072, 1.544, 19.232], [3.913, 10.219, 17.319], [3.373, 7.681, 16.203], [9.218, 0.53, 12.579], [7.883, 0.894, 17.398], [8.494, 6.616, 13.128], [6.63, 4.364, 10.317], [5.479, 3.346, 18.014], [3.347, 3.123, 20.878], [8.22, 2.05, 16.121], [3.507, 10.01, 14.704]]}, "structure_after_r2SCAN": {"cell_angstrom": [10.5, 10.5, 30.0], "elements": "Si O O Si O O O O O O O O O O Si O O O O Si O Si O Si O O O Si O O Si O Si Si O O O O O Si O O Si Si Si Si Si O O O O O O Si Si O O O Si Si Si Si O O O O O O Si Si O O O O Hf O O Hf Hf O O Hf O O O O O Hf Hf O O Hf Hf O O Hf O O O O O Hf O O O Hf Hf Hf O O Hf O O O Hf O O O O O O O O Hf O Hf Hf Hf Hf O O O O O O O O Hf Hf Hf Hf O O O V O Dy O V O O O O O V O V O V O O O O V Dy O O O O O", "tags": "10011111001101001000000010101101100110010001010000011001001111001111100122122122222111111222112121112121222112121222112211221121211122121222111111111111111111111111111111", "positions_angstrom": [[5.776, 5.683, 9.92], [6.033, 1.217, 6.395], [3.886, 8.082, 8.711], [9.987, 5.451, 16.051], [0.715, 2.055, 11.647], [1.91, 5.946, 11.498], [7.874, 9.48, 10.226], [8.979, 3.52, 9.607], [4.447, 2.524, 8.121], [1.002, 2.716, 5.358], [5.72, 5.966, 17.949], [8.123, 2.896, 11.981], [8.086, 0.843, 8.081], [1.39, 7.816, 9.791], [3.244, 1.565, 8.651], [6.092, 9.52, 7.927], [0.709, 2.046, 18.679], [9.304, 9.105, 8.13], [6.905, 5.936, 6.123], [1.547, 9.244, 5.962], [5.449, 5.414, 8.374], [9.769, 4.477, 8.591], [0.288, 3.91, 7.49], [2.596, 6.413, 6.085], [0.604, 5.184, 19.113], [10.462, 9.365, 5.683], [9.991, 0.435, 9.973], [6.982, 0.121, 7.097], [9.904, 6.812, 17.061], [4.421, 5.666, 10.818], [2.14, 1.703, 5.973], [10.362, 7.35, 11.79], [6.693, 8.523, 10.844], [4.805, 9.402, 8.898], [7.857, 9.764, 6.029], [8.738, 5.369, 11.644], [3.681, 5.706, 13.404], [8.753, 5.523, 7.9], [1.642, 5.239, 5.487], [2.314, 2.293, 11.569], [5.622, 3.816, 6.222], [9.032, 7.354, 6.066], [8.516, 5.862, 6.336], [8.593, 2.007, 13.22], [4.952, 2.414, 6.571], [10.383, 0.651, 11.522], [9.152, 8.893, 6.494], [4.192, 6.049, 6.065], [2.104, 0.169, 5.421], [2.278, 7.878, 5.38], [9.487, 4.816, 5.476], [2.805, 1.863, 10.129], [0.861, 9.967, 12.107], [5.515, 5.344, 6.738], [2.284, 7.912, 8.462], [5.333, 9.371, 10.438], [2.138, 6.531, 7.64], [2.01, 1.713, 7.609], [8.781, 10.248, 9.14], [3.306, 5.278, 11.904], [0.754, 6.558, 10.594], [8.146, 4.094, 10.918], [3.814, 0.082, 8.489], [1.738, 9.137, 7.565], [0.15, 5.47, 9.603], [2.924, 3.706, 11.933], [6.548, 7.102, 10.02], [2.998, 1.29, 12.66], [5.189, 4.763, 16.996], [0.465, 4.179, 5.9], [3.65, 2.209, 5.623], [6.998, 8.159, 12.363], [6.822, 10.363, 24.557], [1.574, 3.352, 24.574], [7.312, 8.704, 20.469], [1.575, 10.356, 24.562], [4.018, 6.848, 24.623], [1.804, 8.695, 20.472], [5.447, 3.352, 23.083], [9.262, 3.355, 24.62], [6.822, 3.359, 24.55], [0.202, 10.357, 23.09], [9.264, 6.859, 24.614], [10.028, 4.051, 16.942], [8.534, 1.901, 18.734], [8.347, 10.355, 20.733], [5.635, 3.397, 20.702], [2.736, 6.273, 15.036], [7.202, 5.113, 20.528], [1.574, 6.859, 24.573], [4.018, 3.346, 24.618], [0.204, 3.358, 23.099], [4.496, 6.964, 19.296], [0.597, 8.392, 18.825], [9.587, 5.106, 22.805], [9.925, 8.816, 17.306], [1.611, 8.604, 22.611], [0.586, 10.402, 20.946], [5.749, 10.444, 20.977], [3.288, 8.575, 18.962], [6.859, 8.606, 22.606], [9.724, 6.75, 19.361], [9.585, 8.608, 22.799], [0.46, 6.908, 20.99], [1.614, 5.109, 22.618], [8.117, 8.607, 24.188], [2.866, 1.599, 24.196], [7.316, 1.45, 20.531], [3.551, 5.005, 19.249], [6.86, 5.114, 22.602], [1.944, 5.195, 20.585], [4.017, 10.349, 24.621], [8.493, 5.138, 18.982], [9.264, 10.357, 24.614], [8.114, 1.607, 24.185], [6.857, 1.607, 22.599], [6.129, 4.116, 15.792], [8.258, 6.868, 20.815], [9.586, 1.61, 22.801], [4.331, 1.6, 22.799], [0.423, 3.316, 20.959], [5.693, 6.589, 20.866], [4.336, 5.103, 22.808], [2.866, 8.598, 24.196], [8.233, 3.346, 20.749], [4.505, 10.248, 19.274], [8.114, 5.106, 24.188], [1.712, 1.552, 20.436], [5.448, 10.352, 23.088], [6.358, 0.836, 18.753], [8.846, 5.66, 14.956], [2.978, 6.928, 20.762], [1.61, 1.611, 22.611], [4.334, 8.6, 22.805], [6.051, 1.009, 16.338], [6.824, 6.858, 24.567], [1.894, 1.99, 15.165], [0.205, 6.857, 23.096], [5.453, 6.853, 23.093], [2.869, 5.1, 24.201], [9.844, 3.511, 19.231], [5.784, 8.604, 19.152], [0.976, 5.566, 15.348], [8.554, 8.418, 18.744], [2.739, 9.568, 16.316], [3.819, 5.199, 16.28], [10.42, 2.017, 16.266], [8.839, 10.546, 16.848], [6.287, 2.388, 15.367], [9.661, 2.412, 14.32], [7.134, 1.819, 13.997], [3.02, 10.38, 20.643], [9.881, 8.492, 14.125], [1.035, 9.928, 16.515], [0.596, 8.474, 13.0], [4.569, 2.304, 14.702], [3.189, 1.37, 14.364], [1.955, 7.873, 13.729], [4.235, 3.33, 19.6], [3.615, 1.764, 19.226], [3.702, 10.474, 17.312], [3.089, 7.913, 16.259], [9.095, 0.633, 12.495], [7.603, 1.138, 17.444], [8.486, 6.796, 13.146], [6.636, 4.418, 10.435], [5.072, 3.472, 18.014], [2.922, 3.357, 20.875], [7.939, 2.46, 16.401], [3.282, 10.17, 14.748]]}, "notes_on_the_results": {"known_limit": "Where our DFT code holds a lanthanide's 4f shell in the core, it uses pslibrary's PAW files with an added f projector. That projector was set by agreement with VASP, so a repeat in VASP isn't wholly independent. "}, "run_times": ["melt and quench of 2 cells with the learned potential PET-MAD, 64 runs (170 atoms): 2,067 to 5,485 s each on 4 vCPUs (AMD EPYC, Intel Xeon).", "r²SCAN relaxation in our DFT code, 127 runs (170 atoms): 118 to 1,572 s each on 16 vCPUs (AMD EPYC, Intel Xeon).", "HSE06 single point in our DFT code, 4 runs (170 atoms): 917 to 1,765 s each on 16 vCPUs (AMD EPYC, Intel Xeon)."]}